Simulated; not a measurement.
{"formula": "CsI", "space_group": "Pm-3m", "property": "an insulator's gap by GW with its levels iterated, and r²SCAN's screening held", "method": {"name": "evGW₀, starting from the crystal as relaxed in r²SCAN+rVV10", "program": "VASP 6.6.1; our DFT code", "as_run": ["evGW₀, by VASP on top of our DFT code's G₀W₀, on the structure that r²SCAN+rVV10 relaxed in our DFT code, without spin–orbit coupling or phonons. The levels in G are iterated, while the orbitals and the screening stay r²SCAN's."], "by_quantity": ["band gap, least direct gap: evGW₀"], "in_general": "The quasiparticle levels are put back into the Green's function until they reproduce themselves, while the orbitals and the screening stay r²SCAN's. That suits s and p semiconductors, and fails where r²SCAN's bands are poor. Spin–orbit coupling and phonons are left out. On nine simple solids it missed measured gaps, with phonons' effect removed, by 0.1 eV on average and 0.4 at worst. Our DFT code calculates the first step and VASP the further cycles. Our own scripts extrapolate the first step in plane waves and k-points, add the cycles' change, and interpolate onto denser bands."}, "notes": ["evGW₀, by VASP on top of our DFT code's G₀W₀, on the structure that r²SCAN+rVV10 relaxed in our DFT code, without spin–orbit coupling or phonons. The levels in G are iterated, while the orbitals and the screening stay r²SCAN's.", "Spin–orbit coupling on I can narrow the gap by tenths of an eV or more where its p or d states form a band edge, above all a degenerate one."], "values": {"band_gap_by_evGW₀_in_eV": 6.59, "least_direct_gap_by_evGW₀_in_eV": 6.67}, "structure": {"cell": {"a": 4.537}, "sites": [["Cs", "1a", 0, 0, 0], ["I", "1b", 0.5, 0.5, 0.5]], "relaxed_in": "r²SCAN+rVV10", "starting_structure": "a measured one from the Crystallography Open Database"}, "notes_on_the_results": {"notes": ["Band gap by evGW₀: 6.59 eV, indirect, from M to Γ. The least direct gap is 6.67 eV, at Γ.", "Between the two edge states r²SCAN gives a gap of 4.69 eV, one step of GW from it gives 6.33 and evGW₀ gives 6.59.", "One step keeps only the share Z of the correction, 0.81 at the top and 0.85 at the bottom, and iterating the levels restores part of the rest.", "Convergence: the first step is our DFT code's, extrapolated in its k-mesh and basis, with a remainder that is fitted to higher cutoffs in small cells. What the cycles add to it is VASP's, on 32 k-points with the screening cut off at 100 eV. The numerical error is about ±0.08 eV, its largest part from the first step's extrapolations."], "on_the_method": {"caveats": ["The numerical error is about ±0.08 eV, its largest part from the first step's extrapolations."], "uncertainty_of_the_calculation": {"band gap": "0.08 eV"}}}, "run_times": {"this_calculation": ["Our DFT code, G₀W₀@r²SCAN quasiparticle energies with their ground state, 6 runs (2 atoms): from 4 s (4 k-points, 225 bands, 100 eV screening cutoff) to 3.6 min (4 k-points, 1,709 bands, 400 eV screening cutoff) on 4 vCPUs (Intel Xeon), summing to 4.8 min.", "Our DFT code, r²SCAN+rVV10 single point with band energies (2 atoms, 5×5×5 k-mesh, bands at 6 k-points): 2 s on 4 vCPUs (Intel Xeon)."]}}